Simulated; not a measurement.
{"formula": "MgAlO(PO4)", "space_group": "P2_1/c", "property": "effective masses", "method": {"name": "r²SCAN without spin–orbit coupling or phonons, as the bare bands' conductivity masses, averaged over each edge's carriers at 300 K", "program": "The DFT code and BoltzTraP2 26.3.1"}, "notes": ["A carrier's mass is the harmonic mean over directions.", "The distance to the next band is the least at one k-point, among the states within 0.1 eV of the edge.", "Coordinates of k are in the reciprocal axes of the conventional cell.", "The remaining notes are on the crystal's structure and ground state.", "The gap in r²SCAN is typically 20 to 30% too narrow, by our tests."], "caution": "Some of these results are doubtful; see the notes after them.", "structure": {"cell": {"a": 7.124, "b": 10.326, "c": 5.263, "beta": 90.32}, "sites": [["Mg", "4e", 0.0205, 0.1426, 0.0927], ["Al", "4e", 0.3597, 0.1705, 0.6757], ["P", "4e", 0.2208, 0.5936, 0.913], ["O", "4e", 0.0896, 0.6849, 0.0599], ["O", "4e", 0.1164, 0.5397, 0.6797], ["O", "4e", 0.2712, 0.21, 0.9725], ["O", "4e", 0.2782, 0.0166, 0.5916], ["O", "4e", 0.3957, 0.6672, 0.8281]], "relaxed_in": "r²SCAN", "starting_structure": "a calculated one from the Materials Project"}, "values": {"electron_mass_mₑ": 0.49, "electron_masses_by_direction_mₑ": {"at 43° from a": 0.49, "along b": 0.49, "at 43° from the normal to the ab plane": 0.5}, "electron_density_of_states_mass_mₑ": 0.49, "effective_density_of_conduction_states_at_300_K_per_cm3": 8.6e+18, "conduction_bottom_at": "Γ", "distance_to_the_next_conduction_band_eV": 1.43, "hole_mass_mₑ": 5.3, "hole_masses_by_direction_mₑ": {"at 24° from c": 4.3, "along b": 5.6, "at 24° from the normal to the bc plane": 6.4}, "hole_density_of_states_mass_mₑ": 6.7, "effective_density_of_valence_states_at_300_K_per_cm3": 4.3e+20, "valence_top_at": "near k = (0.5, 0.28, 0)", "distance_to_the_next_valence_band_eV": 0.0}, "ground_state": {"method": "r²SCAN", "program": "dft", "energy_above_hull_meV_per_atom": 1, "magnetic_order": "none"}, "notes_on_the_results": {"on_the_method": {"known_error": "We have no test on bands as narrow as its holes', whose masses depend strongly on the functional, and whose real carriers often hop as small polarons, while in our tests the electrons' masses of 12 semiconductors were 8% off HSE06's."}}, "run_times": {"this_property": ["r²SCAN single point with band energies, 5 runs (32 atoms, 36 k-points): from 13 s (bands at 52 k-points) to 50 s (bands at 320 k-points) on 16 vCPUs (AMD EPYC), summing to 3.1 min.", "r²SCAN single point with band energies (32 atoms, 36 k-points, bands at 1 k-point): 16 s on 4 vCPUs (AMD EPYC).", "BoltzTraP2, band interpolation and Boltzmann transport (32 atoms, 8 bands, 563 irreducible k-points): 7 s on 4 vCPUs (AMD EPYC).", "Together these used 52 vCPU-minutes."]}}